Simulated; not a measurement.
{"formula": "Zn2TiO4", "space_group": "Fd-3m", "property": "Seebeck coefficient against doping and temperature", "of": {"carriers": "holes"}, "method": {"name": "Boltzmann equation at a constant relaxation time, on r²SCAN's bands with spin–orbit coupling", "program": "The DFT code and BoltzTraP2 26.3.1", "known_error": "In our only tests with gaps over 1 eV in r²SCAN, on three oxides and TiCoSb, whose gaps reach 2.2 eV, it fell short of all 14 measured coefficients, typically by a third."}, "notes": ["BoltzTraP2 interpolated the bands from 75 k-points that symmetry leaves distinct, and misses further points near the edges by about 2 meV.", "Each mass is that of one parabolic band with as many holes and the same conductivity or Seebeck coefficient.", "While one sign of carrier conducts, the coefficient depends on how the relaxation time changes with energy, and not on its length. The second set of values has scattering in proportion to the density of states, which in doped crystals missed measurements by more, nearly always falling short, and sometimes had the wrong sign.", "Doping only moves the Fermi level in the static crystal's bands, which is crude at 10²¹ per cm³. Phonon drag and polarons are left out, and whether the crystal can be so doped or so heated isn't calculated.", "The remaining notes are on the crystal's structure and ground state.", "In a wide-gap oxide of Ti, V, Nb, Ta, Mo or W, the gap in r²SCAN is typically 0 to 15% below the measured edge of absorption, by our tests."], "caution": "Some of these results are doubtful; see the notes after them.", "structure": {"origin_choice": 2, "cell": {"a": 8.436}, "sites": [["Zn", "16c", 0, 0, 0], ["Ti", "8b", 0.375, 0.375, 0.375], ["O", "32e", 0.2491, 0.2491, 0.2491]], "relaxed_in": "r²SCAN", "starting_structure": "a calculated one from the Open Quantum Materials Database"}, "values": {"net_doping_per_cm3": [1e+18, 1e+19, 1e+20, 1e+21], "seebeck_coefficient_microvolt_per_K": {"300 K": [654, 456, 263, 109], "600 K": [776, 578, 382, 204], "900 K": [842, 644, 446, 256]}, "seebeck_coefficient_with_scattering_by_density_of_states_microvolt_per_K": {"300 K": [584, 387, 200, 47], "600 K": [685, 487, 291, 112], "900 K": [753, 555, 358, 170]}, "conductivity_over_relaxation_time_1e18_per_ohm_m_s": {"300 K": [0.015, 0.15, 1.5, 14], "600 K": [0.013, 0.13, 1.3, 12], "900 K": [0.01, 0.1, 1.0, 9.7]}, "fermi_level_below_the_valence_band_top_eV": {"300 K": [-0.13, -0.07, 0.0, 0.09], "600 K": [-0.33, -0.21, -0.08, 0.05], "900 K": [-0.56, -0.38, -0.2, -0.01]}, "conductivity_mass_in_electron_masses": {"300 K": [1.8, 1.8, 1.9, 2.1], "600 K": [2.2, 2.2, 2.2, 2.4], "900 K": [2.7, 2.7, 2.8, 2.9]}, "seebeck_mass_in_electron_masses": {"300 K": [3.5, 3.5, 3.5, 4.0], "600 K": [4.4, 4.5, 4.5, 5.0], "900 K": [4.9, 5.0, 5.0, 5.1]}, "highest_power_factor_over_relaxation_time_1e10_W_per_m_K2_s": {"300 K": 16, "600 K": 48, "900 K": 63}, "doping_at_that_power_factor_per_cm3": {"300 K": 1e+21, "600 K": 1e+21, "900 K": 1e+21}, "seebeck_coefficient_at_that_power_factor_microvolt_per_K": {"300 K": 109, "600 K": 204, "900 K": 256}, "gap_of_these_bands_eV": 3.81}, "ground_state": {"method": "r²SCAN", "program": "dft", "energy_above_hull_meV_per_atom": 52, "magnetic_order": "none"}, "notes_on_the_results": {"notes": ["The bands have a gap of 3.81 eV, against a gap of 3.82 eV without spin–orbit coupling.", "Within 0.3 eV of their top, the valence bands have maxima at Γ (one valley, shared by 3 bands) and at L (4 valleys, 0.20 eV lower). Valleys with a barrier of under 15 meV between them count as one.", "The highest power factor is sought among the dopings of 10¹⁷ to 10²¹ per cm³ that give the coefficient the carriers' own sign, and leave the Fermi level within 0.5 eV of the gap. At 300, 600 and 900 K it is still rising at one of those limits.", "The remaining notes are on the crystal's structure and ground state.", "Another structure of this formula, a measured one (COD 1544334) in space group P4_322, lies 39 meV per atom below the crystal."]}, "run_times": {"this_property": ["r²SCAN+SOC single point with band energies, 2 runs (14 atoms, 4×4×4 k-mesh): 9 s (bands at 20 k-points) and 27 s (bands at 95 k-points) on 16 vCPUs (Intel Xeon).", "BoltzTraP2, band interpolation and Boltzmann transport (14 atoms, 15 bands, 75 irreducible k-points): 7 s on 4 vCPUs (AMD EPYC).", "BoltzTraP2, band interpolation and search for valleys (14 atoms, 15 bands, 75 irreducible k-points): 3 s on 4 vCPUs (AMD EPYC).", "Together these used 10 vCPU-minutes."]}}